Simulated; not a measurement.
{"formula": "RbGe3As3", "space_group": "Pnma", "property": "band gap", "method": {"name": "HSE06, without phonons or spin–orbit coupling, but for the values that name the coupling", "program": "dft", "known_error": "In our tests on 150 semiconductors to which it gave 1 to 4 eV, HSE06 missed the measured gap by 0.3 eV on average, and was up to about 1 eV too narrow in ionic ones."}, "notes": ["HSE06's band edges were sought on its k-mesh, at points where the ground state's bands lie at or near their edges, and where its own levels pointed to a narrower gap. So a place that symmetry doesn't fix is usually taken from those bands, and is only rough.", "Coordinates of k are in the reciprocal axes of the conventional cell."], "structure": {"cell": {"a": 9.999, "b": 3.823, "c": 19.118}, "sites": [["Rb", "4c", 0.2265, 0.25, 0.0424], ["Ge", "4c", 0.0181, 0.25, 0.6336], ["Ge", "4c", 0.311, 0.25, 0.342], ["Ge", "4c", 0.4117, 0.25, 0.7446], ["As", "4c", 0.0409, 0.25, 0.8663], ["As", "4c", 0.1156, 0.25, 0.4164], ["As", "4c", 0.2406, 0.25, 0.2209]], "relaxed_in": "r²SCAN+rVV10", "starting_structure": "a calculated one from the Materials Project"}, "values": {"band_gap_eV": 1.23, "gap_type": "indirect", "valence_top_at": "near k = (0, 0.1, 0)", "conduction_bottom_at": "near k = (0.33, 0, 0)", "least_direct_gap_eV": 1.34, "least_direct_gap_at": "near k = (0.22, 0, 0)", "band_gap_with_spin_orbit_eV": 1.22}, "ground_state": {"method": "r²SCAN+rVV10", "program": "dft", "energy_above_hull_meV_per_atom": 0, "band_gap_eV": 0.96, "magnetic_order": "none"}, "notes_on_the_results": {"notes": ["At their nearest, the two edges' k-points lie 0.26 Å⁻¹ apart.", "The gap with spin–orbit coupling is HSE06's, less the 0.01 eV that the coupling takes from the gap in r²SCAN on this structure."]}, "run_times": {"this_property": ["HSE06 single point with band energies (28 atoms, 18 k-points, bands at 9 k-points): 62 s on 32 vCPUs (AMD EPYC).", "r²SCAN single point (28 atoms, 12 k-points): 31 s on 4 vCPUs (Intel Xeon Platinum 8488C).", "r²SCAN single point (28 atoms, 72 k-points): 12 s on 16 vCPUs (AMD EPYC).", "r²SCAN single point with band energies (28 atoms, 12 k-points, bands at 46 k-points): 25 s on 16 vCPUs (AMD EPYC).", "r²SCAN single point with band energies, 2 runs (28 atoms, 12 k-points): 27 s (bands at 15 k-points) and 34 s (bands at 7 k-points) on 4 vCPUs (Intel Xeon 6975P-C).", "r²SCAN+SOC single point with band energies (28 atoms, 12 k-points, with a search for the band edges over many further k-points): 43 s on 16 vCPUs (AMD EPYC).", "Together these used 61 vCPU-minutes.", "Of these, the runs added for a study of the band edges with spin–orbit coupling (methods run: r²SCAN, r²SCAN+SOC) used 27 vCPU-minutes.", "A calculation may also rest on runs that weren't added for it."]}}